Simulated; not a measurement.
{"formula": "TiS2", "space_group": "P-3m1", "property": "relaxed structure and ground state", "method": {"name": "PBE", "program": "dft", "in_general": "The crystal is relaxed with density functional theory in a plane-wave PAW code, using PBE, a GGA functional, with spin. DFT starts from a learned potential's guess (PET-MAD or PET-OMat) where that lies near the starting structure, and from the starting structure too where the guess goes far. A few collinear magnetic orders are tried wherever a moment survives, and the relaxation keeps the starting symmetry unless such an order lowers it. All this is at 0 K, for perfectly ordered crystals, without zero-point energy, spin–orbit coupling, a Hubbard U or long-range dispersion forces."}, "values": {"volume_Å3_per_atom": 22.21, "density_g_per_cm3": 2.79, "formation_energy_eV_per_atom": -1.305, "band_gap_eV": 0.0, "magnetic_order": "none"}, "structure": {"cell": {"a": 3.417, "c": 6.589}, "sites": [["Ti", "1a", 0, 0, 0], ["S", "2d", "1/3", "2/3", 0.2152]], "relaxed_in": "PBE", "starting_structure": "a measured one from the Crystallography Open Database", "before_relaxation": {"space_group": "P-3m1", "cell": {"a": 3.412, "c": 5.695}, "sites": [["Ti", "1a", 0, 0, 0], ["S", "2d", "1/3", "2/3", 0.25]]}}, "measured": ["Measured at an unlisted temperature: a = 3.412 Å and c = 5.695 Å (Ehrlich, Zeitschrift für anorganische und allgemeine Chemie 260, 1, 1949; COD 1537865). The relaxed volume is 16.0% larger. In the measured cell, the relaxed fractional coordinates put every atom within 0.20 Å of its measured place."], "notes_on_the_results": {"notes": ["Relaxed TiS₂: space group P-3m1, 3 atoms in the primitive cell, 22.21 Å³ per atom, 2.79 g/cm³", "Neighbours: Ti has 6 S at 2.43 Å [TiS₆ octahedron]. S has 3 Ti at 2.43 Å. The shortest Ti–Ti distance is 3.42 Å.", "The strongest bonds, judged by their lengths, form layers, and the shortest contact between those is S–S at 4.24 Å.", "Formation energy: −1.305 eV per atom, from hcp Ti (space group P6_3/mmc) and orthorhombic S₈ (space group Fddd).", "Magnetism: no moments. No lower state came from starting with parallel spins.", "Band gap (PBE): none, or under 0.05 eV, as the valence and conduction bands touch or nearly do. The density of states at the Fermi level, averaged over about 0.1 eV, is 0.07 per eV per atom."]}, "run_times": {"this_calculation": ["PBE single point, 4 runs (3 atoms): from 3 s (196 k-points, spin-polarised) to 3 s (576 k-points, spin-polarised, light settings) on 4 vCPUs (AMD EPYC), summing to 12 s.", "PBE relaxation, 3 runs (3 atoms): from 4 s (726 k-points, 2 steps) to 12 s (3,610 k-points, 7 steps) on 4 vCPUs (AMD EPYC), summing to 22 s.", "PBE single point with band energies, 3 runs (3 atoms, 864 k-points): from 4 s (bands at 21 k-points) to 9 s (bands at 1,273 k-points) on 4 vCPUs (AMD EPYC), summing to 18 s.", "Together these used 3.5 vCPU-minutes."]}}